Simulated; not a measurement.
{"material": "NiAl(110) on Ti-ended Ti₂AlC(0001) (211 MAX structure)", "family": "metal films on conducting carbides and nitrides", "design": {"metal": "NiAl(110)", "substrate": "Ti2AlC(0001):Ti"}, "interface": "NiAl(110) on Ti-ended Ti₂AlC(0001) (211 MAX structure)", "metal_structure": "caesium chloride", "model": "A clean film on a clean face, at 0 K. It is strained to a common cell with at least six of its atoms to a layer, and never to a smaller one or a multiple of that, even where the two lattices match, so it usually meets the face at many different sites. The work of adhesion is the work to part them, or twice the metal's surface energy if that is less. The contact angle follows from it by the Young–Dupré equation.", "method": "r²SCAN+rVV10 with PAW at 450 eV, in the DFT code. The learned potential PET-MAD searched for the face's reconstruction and the film's placing, and DFT relaxed the lowest that it found, with the ceramic's lower half held and the film's outer layers rigid. There is no dipole correction. Each material's crystal and surface energy, and an insulator's band edges, were calculated once beforehand, and aren't among this design's timed runs.", "check_against_measurements": {"summary": "The work of adhesion was compared with published wetting, mostly read at second hand (Samsonov 1980, Xiao 1996, Nicholas 1998, Frage 2002, and others). Nearly all is of liquid drops, whose works were divided by 0.78, the median ratio of the liquids' measured tensions to the calculated surface energies. Only six pairs on these crystals were scored, too few for a verdict. Changes between Ag, Cu, Co and Ni on TiN were 0.89 J/m² off, against 1.68 for predicting none. The one change of substrate was 2.7 J/m² off, against a single doubtful angle for Co on ZrN, so the least change is supported only for a change of metal. On TiN and TiC, Ag, Cu, Co and Sn came out 0.5 to 1.2 J/m² too high. Pairs that reacted in the laboratory or were disputed were left out, though some are allowed here, such as Co on TiC. The angle was not scored, and the height is unchecked. Those six are all on the rock salt structure. Two that were found later, Cu on Mo₂C and Ag on Ti₂SnC, were missed by 0.1 and 0.2 J/m². The second was calculated to wet fully, so its value is just twice silver's surface energy. The other structures are unchecked, as are films of Sb, Bi and compounds.", "properties": {"work of adhesion": {"bar": "missed, with an error in a change of 1.30 J/m² where at most 0.45 was allowed, on 4 independent changes where 8 were needed", "least_change_taken_as_resolved": "1.5 J/m²"}}}, "warnings": ["This face's ending names its highest atoms, or an ionic crystal's highest cation, which needn't make up its whole outer plane.", "The film is perfectly ordered, and none of its elements is let gather at a face. Its contact angle is only formal."], "work_of_adhesion_J_per_m2": 4.0, "work_to_part_J_per_m2": 4.19, "work_to_part_before_sides_relax_J_per_m2": 4.56, "work_to_part_by_PET_MAD_J_per_m2": 3.73, "given_back_as_sides_relax_J_per_m2": {"film": 0.34, "ceramic": 0.03}, "contact_angle_degrees": 0, "metal_surface_energy_J_per_m2": 2.0, "ceramic_surface_energy_mean_of_both_faces_J_per_m2": 2.33, "first_layer_above_highest_ceramic_atom_angstrom": 2.28, "first_layer_to_nearest_ceramic_atom": {"Al–Al": {"least_angstrom": 7.05, "mean_angstrom": 7.09, "film_atoms": 8, "film_atoms_near_the_least": 8, "near_means_within_angstrom": 0.35}, "Al–Ti": {"least_angstrom": 2.66, "mean_angstrom": 2.73, "film_atoms": 8, "film_atoms_near_the_least": 8, "near_means_within_angstrom": 0.35}, "Al–C": {"least_angstrom": 3.49, "mean_angstrom": 3.73, "film_atoms": 8, "film_atoms_near_the_least": 7, "near_means_within_angstrom": 0.35}, "Ni–Al": {"least_angstrom": 6.9, "mean_angstrom": 6.95, "film_atoms": 8, "film_atoms_near_the_least": 8, "near_means_within_angstrom": 0.35}, "Ni–Ti": {"least_angstrom": 2.46, "mean_angstrom": 2.58, "film_atoms": 8, "film_atoms_near_the_least": 8, "near_means_within_angstrom": 0.35}, "Ni–C": {"least_angstrom": 3.4, "mean_angstrom": 3.58, "film_atoms": 8, "film_atoms_near_the_least": 7, "near_means_within_angstrom": 0.35}}, "in_the_top_angstrom_of_a_cell_of_the_bare_face": "1 Ti", "area_angstrom2": 88.6, "film_principal_strains": [0.0113, -0.0516], "angle_as_laid_between_film_shortest_in_plane_bond_and_face_shortest_repeat_degrees": 7.6, "k_mesh": [3, 3, 1], "crystals": ["Ti₂AlC is indexed in P63/mmc, with a = 3.049 Å, c = 13.687 Å, as DFT relaxed it. It started from the Materials Project's entry mp-12990, which PET-MAD relaxed first.", "NiAl is indexed in Pm-3m, with a = 2.857 Å, as DFT relaxed it. It started from the Crystallography Open Database's entry 9008802, which PET-MAD relaxed first."], "structure_relaxed_by_PET_MAD": {"cell_angstrom": [[-7.624, 2.641, 0.0], [-3.049, -10.563, 0.0], [0.0, 0.0, 30.919]], "elements": ["Al", "Al", "Al", "Al", "Al", "Al", "Al", "Al", "Al", "Al", "Al", "Ti", "Ti", "Ti", "Ti", "Ti", "Ti", "Ti", "Ti", "Ti", "Ti", "Ti", "C", "C", "C", "C", "C", "C", "C", "C", "C", "C", "C", "Ti", "Ti", "Ti", "Ti", "Ti", "Ti", "Ti", "Ti", "Ti", "Ti", "Ti", "Al", "Al", "Al", "Al", "Al", "Al", "Al", "Al", "Al", "Al", "Al", "Ti", "Ti", "Ti", "Ti", "Ti", "Ti", "Ti", "Ti", "Ti", "Ti", "Ti", "C", "C", "C", "C", "C", "C", "C", "C", "C", "C", "C", "Ti", "Ti", "Ti", "Ti", "Ti", "Ti", "Ti", "Ti", "Ti", "Ti", "Ti", "Al", "Al", "Al", "Al", "Al", "Al", "Al", "Al", "Ni", "Ni", "Ni", "Ni", "Ni", "Ni", "Ni", "Ni", "Al", "Al", "Al", "Al", "Al", "Al", "Al", "Al", "Ni", "Ni", "Ni", "Ni", "Ni", "Ni", "Ni", "Ni", "Al", "Al", "Al", "Al", "Al", "Al", "Al", "Al", "Ni", "Ni", "Ni", "Ni", "Ni", "Ni", "Ni", "Ni", "Al", "Al", "Al", "Al", "Al", "Al", "Al", "Al", "Ni", "Ni", "Ni", "Ni", "Ni", "Ni", "Ni", "Ni"], "positions_angstrom": [[-7.624, -6.162, 5.5], [-3.05, -8.803, 5.5], [-6.099, -3.521, 5.5], [-9.149, -3.521, 5.5], [-4.574, -6.162, 5.5], [-4.574, -0.88, 5.5], [-7.624, -0.88, 5.5], [-3.05, -3.521, 5.5], [-6.099, -8.803, 5.5], [-6.099, 1.76, 5.5], [-1.525, -0.88, 5.5], [-6.099, -7.042, 7.73], [-9.149, -7.042, 7.73], [-4.575, -4.402, 7.73], [-7.624, -4.402, 7.73], [-3.05, -7.042, 7.73], [-3.05, -1.761, 7.73], [-6.099, -1.761, 7.73], [-1.525, -4.402, 7.73], [-4.575, -9.683, 7.73], [-4.575, 0.88, 7.73], [-7.624, 0.88, 7.73], [-4.574, -7.923, 8.892], [-7.624, -7.923, 8.892], [-3.05, -5.282, 8.892], [-6.099, -5.282, 8.892], [-9.149, -5.282, 8.892], [-1.525, -2.641, 8.892], [-4.574, -2.641, 8.892], [-7.624, -2.641, 8.892], [-0.0, -0.0, 8.892], [-3.05, -0.0, 8.892], [-6.099, -0.0, 8.892], [-7.624, -6.162, 10.03], [-3.049, -8.803, 10.03], [-6.099, -3.521, 10.03], [-9.148, -3.521, 10.03], [-4.574, -6.162, 10.03], [-4.574, -0.88, 10.03], [-7.624, -0.88, 10.03], [-3.049, -3.521, 10.03], [-6.099, -8.803, 10.03], [-6.099, 1.76, 10.03], [-1.525, -0.88, 10.03], [-6.098, -7.042, 12.302], [-9.149, -7.041, 12.299], [-4.569, -4.391, 12.314], [-7.622, -4.39, 12.306], [-3.053, -7.042, 12.304], [-3.051, -1.769, 12.318], [-6.094, -1.758, 12.311], [-1.536, -4.397, 12.313], [-4.579, -9.699, 12.306], [-4.571, 0.871, 12.304], [-7.632, 0.878, 12.308], [-7.621, -6.154, 14.573], [-3.052, -8.823, 14.568], [-6.089, -3.515, 14.596], [-9.162, -3.527, 14.582], [-4.577, -6.163, 14.58], [-4.558, -0.89, 14.602], [-7.634, -0.884, 14.584], [-3.049, -3.525, 14.626], [-6.095, -8.819, 14.575], [-6.093, 1.761, 14.565], [-1.527, -0.905, 14.605], [-4.582, -7.942, 15.713], [-7.614, -7.907, 15.707], [-3.067, -5.307, 15.76], [-6.106, -5.269, 15.725], [-9.155, -5.302, 15.713], [-1.524, -2.661, 15.79], [-4.568, -2.635, 15.789], [-7.624, -2.651, 15.723], [0.009, -0.017, 15.725], [-3.046, -0.008, 15.764], [-6.082, 0.007, 15.715], [-6.085, -7.01, 16.848], [-9.136, -7.062, 16.886], [-4.592, -4.411, 16.902], [-7.652, -4.405, 16.884], [-3.074, -7.114, 16.854], [-3.033, -1.748, 16.951], [-6.135, -1.731, 16.861], [-1.513, -4.474, 16.874], [-4.566, -9.697, 16.88], [-4.573, 0.947, 16.856], [-7.575, 0.859, 16.863], [-8.618, 1.575, 19.273], [-12.377, 2.682, 19.359], [-9.269, -1.055, 19.418], [-13.028, 0.044, 19.323], [-9.938, -3.754, 19.319], [-13.808, -2.52, 19.241], [-10.782, -6.413, 19.217], [-14.7, -5.156, 19.263], [-10.158, 3.505, 19.227], [-6.289, 2.029, 19.13], [-10.841, 0.8, 19.443], [-7.029, -0.517, 19.112], [-11.446, -1.873, 19.288], [-7.696, -3.052, 19.18], [-12.294, -4.462, 19.153], [-8.478, -5.752, 19.122], [-10.429, 2.169, 21.367], [-6.626, 0.812, 21.292], [-11.184, -0.535, 21.396], [-7.364, -1.819, 21.316], [-11.942, -3.169, 21.318], [-8.119, -4.471, 21.281], [-12.712, -5.776, 21.293], [-8.904, -7.109, 21.258], [-8.134, 2.819, 21.335], [-11.962, 4.122, 21.351], [-8.901, 0.2, 21.396], [-12.711, 1.444, 21.392], [-9.647, -2.493, 21.383], [-13.474, -1.193, 21.364], [-10.418, -5.137, 21.334], [-14.233, -3.813, 21.332], [-8.515, 1.473, 23.399], [-12.326, 2.793, 23.399], [-9.277, -1.168, 23.399], [-13.089, 0.152, 23.399], [-10.039, -3.809, 23.399], [-13.851, -2.488, 23.399], [-10.802, -6.45, 23.399], [-14.613, -5.129, 23.399], [-10.039, 3.454, 23.399], [-6.228, 2.133, 23.399], [-10.802, 0.813, 23.399], [-6.99, -0.508, 23.399], [-11.564, -1.828, 23.399], [-7.752, -3.149, 23.399], [-12.326, -4.469, 23.399], [-8.515, -5.79, 23.399], [-10.42, 2.133, 25.419], [-6.609, 0.813, 25.419], [-11.183, -0.508, 25.419], [-7.371, -1.828, 25.419], [-11.945, -3.149, 25.419], [-8.133, -4.469, 25.419], [-12.708, -5.79, 25.419], [-8.896, -7.11, 25.419], [-8.133, 2.793, 25.419], [-11.945, 4.114, 25.419], [-8.896, 0.152, 25.419], [-12.708, 1.473, 25.419], [-9.658, -2.488, 25.419], [-13.47, -1.168, 25.419], [-10.42, -5.129, 25.419], [-14.232, -3.809, 25.419]]}, "structure_relaxed_by_DFT": {"cell_angstrom": [[-7.624, 2.641, 0.0], [-3.049, -10.563, 0.0], [0.0, 0.0, 30.919]], "elements": ["Al", "Al", "Al", "Al", "Al", "Al", "Al", "Al", "Al", "Al", "Al", "Ti", "Ti", "Ti", "Ti", "Ti", "Ti", "Ti", "Ti", "Ti", "Ti", "Ti", "C", "C", "C", "C", "C", "C", "C", "C", "C", "C", "C", "Ti", "Ti", "Ti", "Ti", "Ti", "Ti", "Ti", "Ti", "Ti", "Ti", "Ti", "Al", "Al", "Al", "Al", "Al", "Al", "Al", "Al", "Al", "Al", "Al", "Ti", "Ti", "Ti", "Ti", "Ti", "Ti", "Ti", "Ti", "Ti", "Ti", "Ti", "C", "C", "C", "C", "C", "C", "C", "C", "C", "C", "C", "Ti", "Ti", "Ti", "Ti", "Ti", "Ti", "Ti", "Ti", "Ti", "Ti", "Ti", "Al", "Al", "Al", "Al", "Al", "Al", "Al", "Al", "Ni", "Ni", "Ni", "Ni", "Ni", "Ni", "Ni", "Ni", "Al", "Al", "Al", "Al", "Al", "Al", "Al", "Al", "Ni", "Ni", "Ni", "Ni", "Ni", "Ni", "Ni", "Ni", "Al", "Al", "Al", "Al", "Al", "Al", "Al", "Al", "Ni", "Ni", "Ni", "Ni", "Ni", "Ni", "Ni", "Ni", "Al", "Al", "Al", "Al", "Al", "Al", "Al", "Al", "Ni", "Ni", "Ni", "Ni", "Ni", "Ni", "Ni", "Ni"], "positions_angstrom": [[-7.624, -6.162, 5.5], [-3.05, -8.803, 5.5], [-6.099, -3.521, 5.5], [-9.149, -3.521, 5.5], [-4.574, -6.162, 5.5], [-4.574, -0.88, 5.5], [-7.624, -0.88, 5.5], [-3.05, -3.521, 5.5], [-6.099, -8.803, 5.5], [-6.099, 1.76, 5.5], [-1.525, -0.88, 5.5], [-6.099, -7.042, 7.73], [-9.149, -7.042, 7.73], [-4.575, -4.402, 7.73], [-7.624, -4.402, 7.73], [-3.05, -7.042, 7.73], [-3.05, -1.761, 7.73], [-6.099, -1.761, 7.73], [-1.525, -4.402, 7.73], [-4.575, -9.683, 7.73], [-4.575, 0.88, 7.73], [-7.624, 0.88, 7.73], [-4.574, -7.923, 8.892], [-7.624, -7.923, 8.892], [-3.05, -5.282, 8.892], [-6.099, -5.282, 8.892], [-9.149, -5.282, 8.892], [-1.525, -2.641, 8.892], [-4.574, -2.641, 8.892], [-7.624, -2.641, 8.892], [-0.0, -0.0, 8.892], [-3.05, -0.0, 8.892], [-6.099, -0.0, 8.892], [-7.624, -6.162, 10.03], [-3.049, -8.803, 10.03], [-6.099, -3.521, 10.03], [-9.148, -3.521, 10.03], [-4.574, -6.162, 10.03], [-4.574, -0.88, 10.03], [-7.624, -0.88, 10.03], [-3.049, -3.521, 10.03], [-6.099, -8.803, 10.03], [-6.099, 1.76, 10.03], [-1.525, -0.88, 10.03], [-6.097, -7.048, 12.31], [-9.147, -7.04, 12.302], [-4.571, -4.397, 12.322], [-7.621, -4.393, 12.312], [-3.055, -7.047, 12.308], [-3.052, -1.772, 12.323], [-6.095, -1.76, 12.316], [-1.54, -4.398, 12.316], [-4.579, -9.703, 12.31], [-4.571, 0.864, 12.309], [-7.635, 0.88, 12.31], [-7.621, -6.159, 14.574], [-3.052, -8.826, 14.567], [-6.092, -3.522, 14.599], [-9.16, -3.53, 14.577], [-4.576, -6.166, 14.588], [-4.56, -0.896, 14.605], [-7.631, -0.884, 14.575], [-3.054, -3.528, 14.63], [-6.093, -8.818, 14.576], [-6.094, 1.761, 14.56], [-1.529, -0.904, 14.604], [-4.577, -7.943, 15.714], [-7.615, -7.915, 15.712], [-3.061, -5.309, 15.759], [-6.103, -5.277, 15.736], [-9.155, -5.304, 15.701], [-1.52, -2.662, 15.778], [-4.572, -2.639, 15.79], [-7.628, -2.653, 15.712], [0.008, -0.017, 15.711], [-3.047, -0.005, 15.759], [-6.087, 0.004, 15.703], [-6.082, -7.026, 16.856], [-9.142, -7.062, 16.882], [-4.587, -4.416, 16.912], [-7.659, -4.413, 16.876], [-3.063, -7.116, 16.862], [-3.031, -1.75, 16.942], [-6.15, -1.733, 16.866], [-1.502, -4.466, 16.87], [-4.562, -9.704, 16.885], [-4.585, 0.934, 16.856], [-7.57, 0.863, 16.864], [-8.621, 1.588, 19.256], [-12.398, 2.689, 19.365], [-9.255, -1.046, 19.415], [-13.038, 0.046, 19.328], [-9.926, -3.746, 19.317], [-13.803, -2.519, 19.227], [-10.78, -6.401, 19.199], [-14.714, -5.152, 19.255], [-10.186, 3.516, 19.162], [-6.296, 2.034, 19.082], [-10.851, 0.814, 19.39], [-7.03, -0.518, 19.041], [-11.425, -1.856, 19.244], [-7.688, -3.048, 19.091], [-12.286, -4.447, 19.099], [-8.469, -5.741, 19.055], [-10.429, 2.176, 21.326], [-6.631, 0.822, 21.251], [-11.183, -0.522, 21.359], [-7.36, -1.82, 21.269], [-11.939, -3.162, 21.277], [-8.115, -4.468, 21.239], [-12.711, -5.773, 21.243], [-8.908, -7.097, 21.218], [-8.135, 2.828, 21.314], [-11.962, 4.131, 21.349], [-8.901, 0.212, 21.383], [-12.715, 1.451, 21.389], [-9.646, -2.484, 21.381], [-13.467, -1.198, 21.348], [-10.423, -5.125, 21.325], [-14.23, -3.812, 21.32], [-8.513, 1.478, 23.372], [-12.325, 2.799, 23.372], [-9.276, -1.162, 23.372], [-13.088, 0.158, 23.372], [-10.038, -3.803, 23.372], [-13.85, -2.483, 23.372], [-10.8, -6.444, 23.372], [-14.612, -5.124, 23.372], [-10.038, 3.459, 23.372], [-6.226, 2.139, 23.372], [-10.8, 0.818, 23.372], [-6.989, -0.502, 23.372], [-11.563, -1.823, 23.372], [-7.751, -3.143, 23.372], [-12.325, -4.463, 23.372], [-8.513, -5.784, 23.372], [-10.419, 2.139, 25.392], [-6.608, 0.818, 25.392], [-11.182, -0.502, 25.392], [-7.37, -1.823, 25.392], [-11.944, -3.143, 25.392], [-8.132, -4.463, 25.392], [-12.706, -5.784, 25.392], [-8.895, -7.104, 25.392], [-8.132, 2.799, 25.392], [-11.944, 4.119, 25.392], [-8.894, 0.158, 25.392], [-12.706, 1.478, 25.392], [-9.657, -2.483, 25.392], [-13.469, -1.162, 25.392], [-10.419, -5.124, 25.392], [-14.231, -3.803, 25.392]]}, "work_of_adhesion_is_capped": "The calculated work to part is larger than the metal's own work of cohesion, so the work of adhesion is the latter. The work to part is the interface's, and a margin of under about 0.1 J/m² doesn't settle which would break first.", "run_times": ["search of a film's placings with PET-MAD (152 atoms): 60 s on 16 vCPUs (AMD EPYC).", "r²SCAN+rVV10 relaxation of a slab, 5 runs (64 to 152 atoms): 31 to 286 s each on 16 vCPUs (AMD EPYC)."]}